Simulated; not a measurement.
{"formula": "Cd3O2S", "space_group": "Cc", "property": "surface energy and band edges", "of": {"face": "(3 3 -1)", "terminations": ["Cd, with CdO2S at 0.23 Å beneath it as cut", "Cd, with CdO2S at 0.17 Å beneath it as cut"]}, "method": {"name": "r²SCAN on a slab, with HSE06 for the band edges that are marked so", "program": "dft", "known_error": "In our tests on ten faces, ionisation energies were on average 0.4 eV off in HSE06 and 0.8 in r²SCAN, and up to 1.1 and 1.7 too low (MgO), and seven faces' affinities 0.3 and 0.4 eV off on average, and up to 0.9 and 1.2; the surface energy is untested."}, "notes": ["The cut breaks 6.7 Cd–O (2.19 to 2.22 Å) and 3.3 Cd–S (2.53 to 2.55 Å) bonds per nm², for the two new faces together.", "The slab's two sides differ, so its energy and stress are their means, and any pair of numbers is in the order of the terminations.", "The slab is bare and stoichiometric. A learned potential (PET-OMat) chose its cut and starting positions, from which r²SCAN relaxed it, with its middle held. A reconstruction may have been missed.", "The remaining notes are on the crystal's structure and ground state.", "The gap of an oxide of Zn, Cd, In or tetravalent Sn in r²SCAN is often half the real one."], "values": {"mean_surface_energy_J_per_m2": 0.7, "ionisation_energy_eV": [5.95, 5.99], "electron_affinity_eV": [5.53, 5.56], "ionisation_energy_hse06_eV": [6.41, 6.45], "electron_affinity_hse06_eV": [5.27, 5.31], "mean_tensile_surface_stress_averaged_over_directions_N_per_m": -0.4, "outer_atoms_move_out_from_slab_middle_A": [{"Cd": -0.39}, {"Cd": -0.33}]}, "structure": {"cell": {"a": 6.493, "b": 11.371, "c": 6.449, "beta": 108.76}, "sites": [["Cd", "4a", 0, 0.0804, 0], ["Cd", "4a", 0.0561, 0.2263, 0.5059], ["Cd", "4a", 0.0568, 0.3956, 0.0427], ["O", "4a", 0.4116, 0.2587, 0.6427], ["O", "4a", 0.4101, 0.4185, 0.1387], ["S", "4a", 0.4112, 0.0903, 0.1324]], "relaxed_in": "r²SCAN", "starting_structure": "a calculated one from the Alexandria database", "slab": {"atoms": 108, "thickness_A": 16.9, "surface_cell": {"a": 6.55, "b": 18.32, "gamma": 90.4}}}, "ground_state": {"method": "r²SCAN", "program": "dft", "energy_above_hull_meV_per_atom": 88, "magnetic_order": "none"}, "run_times": {"this_property": ["The learned potential PET-OMat, first guess at the structure, which DFT may not use (12 atoms): 10 s on 4 vCPUs (AMD EPYC).", "The learned potential PET-OMat, screening and relaxations of candidate slabs, 4 runs (at most 128 atoms): from 78 s (1 face) to 8.4 min (14 faces) on 16 vCPUs (AMD EPYC), summing to 13 min.", "r²SCAN relaxation in a fixed cell, 6 runs (cell with vacuum): from 20 s (24 atoms, 16 k-points, 4 steps) to 2.7 min (108 atoms, 8 k-points, 4 steps) on 16 vCPUs (AMD EPYC), summing to 8.7 min.", "r²SCAN single point, 18 runs: from 17 s (12 atoms, 180 k-points) to 3.9 min (72 atoms, 42 k-points, cell with vacuum) on 16 vCPUs, summing to 25 min.", "r²SCAN single point, 4 runs: from 20 s (12 atoms, 162 k-points) to 31 s (12 atoms, 175 k-points) on 4 vCPUs (AMD EPYC), summing to 1.7 min.", "r²SCAN single point with band energies, 3 runs (cell with vacuum): from 62 s (36 atoms, 25 k-points, bands at 20 k-points) to 4.3 min (108 atoms, 10 k-points, bands at 11 k-points) on 16 vCPUs (AMD EPYC), summing to 9.2 min.", "r²SCAN single point with band energies, 2 runs (12 atoms, bands at 1 k-point): 14 s (80 k-points) and 17 s (100 k-points) on 4 vCPUs (AMD EPYC).", "HSE06 single point (12 atoms, 80 k-points): 22 s on 16 vCPUs (AMD EPYC).", "HSE06 single point, 3 runs (cell with vacuum): from 51 s (24 atoms, 9 k-points) to 4.0 min (72 atoms, 3 k-points) on 16 vCPUs (AMD EPYC), summing to 8.8 min.", "Together these used 17 vCPU-hours.", "These runs were for 5 cuts of its faces together."]}}